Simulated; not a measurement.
{"formula": "C5H16NO5P", "space_group": "P-1", "property": "orbital make-up of the electronic states", "method": {"name": "r²SCAN+rVV10, with Löwdin's projections of the states", "program": "our DFT code", "known_error": "In our tests on 61 crystals, our DFT code and VASP agreed within 0.05 eV on a centre and 1 point on a share nine times in ten, but another choice of orbitals often changes a share by 10 to 60% of itself, and typically moves a centre by 0.1 eV, or by 0.3 for an early metal's d and 0.7 for a metal's p."}, "notes": ["Our DFT code projects the states on free atoms' orbitals, made orthogonal by Löwdin's method, and our own script averages over energy, so counts and shares are approximate.", "A shell's centre is the mean energy of the middle 80% of its filled states, over all its element's atoms, and its marks are the means around their 10% and 90% points. Its count includes its share of the bonds, so a formally empty shell has one too.", "What a shell has below the lowest energy that is counted, as in the 2s bands of N, O and F, is left out, so its count can be short.", "Energies are from the valence-band top, and states are counted down to −12 eV. A shell may have gaps between its marks, so its centre is a mean and needn't be a level. Weight in a distant band can pull a mark far out, and the centre too.", "The shares of the highest filled and the lowest empty state are means over any states that are degenerate with them. Those within 0.3 eV can differ, since a flatter band nearby can outweigh that state.", "The remaining notes are on the crystal's structure and ground state.", "In a crystal of molecules, the gap in r²SCAN+rVV10 was typically 35 to 45% narrower than by G₀W₀ in our tests."], "caution": "Some of these results are doubtful; see the notes after them.", "values": {"filled_shells": {"C 2p": {"electrons_per_atom": 3.0, "centre_eV": -4.73, "lower_mark_eV": -7.6, "upper_mark_eV": -2.7}, "H 1s": {"electrons_per_atom": 0.6, "centre_eV": -5.16, "lower_mark_eV": -9.3, "upper_mark_eV": -2.8}, "P 3p": {"electrons_per_atom": 1.1, "centre_eV": -4.92, "lower_mark_eV": -7.8, "upper_mark_eV": -2.1}, "O 2p": {"electrons_per_atom": 5.0, "centre_eV": -2.72, "lower_mark_eV": -7.3, "upper_mark_eV": -0.3}, "N 2p": {"electrons_per_atom": 2.5, "centre_eV": -5.71, "lower_mark_eV": -8.4, "upper_mark_eV": -3.3}}, "shares_within_0.3_eV_of_the_valence_band_top_percent": {"O 2p": 95, "C 2p": 2, "H 1s": 1, "the rest": 1}, "shares_within_0.3_eV_of_the_conduction_band_bottom_percent": {"C 2p": 27, "H 1s": 11, "N 2p": 2, "O 2p": 1, "the rest": 58}, "shares_of_the_highest_filled_state_percent": {"O 2p": 94, "C 2p": 3, "H 1s": 1, "the rest": 1}, "shares_of_the_lowest_empty_state_percent": {"C 2p": 24, "H 1s": 15, "O 2p": 1, "N 2p": 1, "the rest": 59}}, "structure": {"cell": {"a": 6.784, "b": 7.717, "c": 9.248, "alpha": 83.75, "beta": 71.42, "gamma": 74.46}, "sites": [["C", "2i", -0.0128, 0.3333, 0.1534], ["C", "2i", 0.0924, 0.2097, 0.3826], ["C", "2i", 0.1165, 0.1685, 0.0587], ["C", "2i", 0.2082, 0.5279, 0.6025], ["C", "2i", 0.2451, 0.823, 0.6421], ["H", "2i", 0.0242, 0.068, 0.0755], ["H", "2i", 0.0305, 0.2026, 0.5068], ["H", "2i", 0.0631, 0.2297, 0.8537], ["H", "2i", 0.0861, 0.4283, 0.1394], ["H", "2i", 0.0973, 0.4411, 0.6325], ["H", "2i", 0.158, 0.9552, 0.6884], ["H", "2i", 0.1548, 0.6008, 0.8814], ["H", "2i", 0.1675, 0.0761, 0.336], ["H", "2i", 0.206, 0.2943, 0.3457], ["H", "2i", 0.2625, 0.552, 0.4796], ["H", "2i", 0.3103, 0.8326, 0.5183], ["H", "2i", 0.2641, 0.1058, 0.0875], ["H", "2i", 0.3717, 0.7601, 0.6934], ["H", "2i", 0.3436, 0.4695, 0.6463], ["H", "2i", 0.4705, 0.6439, 0.9242], ["H", "2i", 0.4155, 0.1937, 0.8118], ["P", "2i", 0.3271, 0.6989, 0.1708], ["O", "2i", 0.0877, 0.7638, 0.242], ["O", "2i", 0.1757, 0.2276, 0.904], ["O", "2i", 0.3904, 0.7495, -0.0054], ["O", "2i", 0.4274, 0.8178, 0.2437], ["O", "2i", 0.4211, 0.5007, 0.1956], ["N", "2i", 0.0924, 0.7044, 0.6775]], "relaxed_in": "r²SCAN+rVV10", "starting_structure": "a measured one from the Crystallography Open Database"}, "ground_state": {"method": "r²SCAN+rVV10", "program": "our DFT code", "energy_above_hull_meV_per_atom": 108, "magnetic_order": "none"}, "notes_on_the_results": {"notes": ["The rest of the states lies in shells that aren't named, such as most elements' outer s, or in no orbital, as between the atoms. At the conduction-band bottom it is so large that the named shells are a poor description.", "The remaining notes are on the crystal's structure and ground state.", "Its volume ends 7% smaller and its cell's b ends 7% shorter than in the measured structure from which it began. The calculation leaves out thermal and zero-point expansion."]}, "run_times": {"this_property": ["Our DFT code, r²SCAN+rVV10 single point with density of states (56 atoms, 48 k-points, 504-point k-mesh for the density of states): 87 s on 16 vCPUs (AMD EPYC)."]}}